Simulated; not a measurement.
{"formula": "Pd2SnGe", "space_group": "Pmc2_1", "property": "orbital make-up of the electronic states", "method": {"name": "r²SCAN, with Löwdin's projections of the states", "program": "our DFT code", "known_error": "In our tests on 61 crystals, our DFT code and VASP agreed within 0.05 eV on a centre and 1 point on a share nine times in ten, but another choice of orbitals often changes a share by 10 to 60% of itself, and typically moves a centre by 0.1 eV, or by 0.3 for an early metal's d and 0.7 for a metal's p."}, "notes": ["Our DFT code projects the states on free atoms' orbitals, made orthogonal by Löwdin's method, and our own script averages over energy, so counts and shares are approximate.", "A shell's centre is the mean energy of the middle 80% of its filled states, over all its element's atoms, and its marks are the means around their 10% and 90% points. Its count includes its share of the bonds, so a formally empty shell has one too.", "Energies are from the Fermi level, and states are counted down to −12 eV, or −17 for Sn 5s, Sn 5p, Ge 4s and Ge 4p. A shell may have gaps between its marks, so its centre is a mean and needn't be a level. Weight in a distant band can pull a mark far out, and the centre too.", "Densities of states are of both spins, and are converged to about 5%, except beside narrow peaks and in dips. Those at the Fermi level are averaged over about 0.1 eV, so beside a steep edge they take in its tail.", "The rest of the states lies in shells that aren't named, such as most elements' outer s, or in no orbital, as between the atoms. Most metals' empty p shells aren't projected on, so their neighbours' counts and shares take in part of that weight.", "These states are calculated without spin–orbit coupling, which would split Sn 5p."], "values": {"filled_shells": {"Pd 4d": {"electrons_per_atom": 9.3, "centre_eV": -3.8, "lower_mark_eV": -5.5, "upper_mark_eV": -2.3}, "Sn 5s": {"electrons_per_atom": 1.4, "centre_eV": -7.77, "lower_mark_eV": -10.2, "upper_mark_eV": -2.1}, "Sn 5p": {"electrons_per_atom": 2.5, "centre_eV": -3.69, "lower_mark_eV": -7.4, "upper_mark_eV": -0.9}, "Ge 4s": {"electrons_per_atom": 1.5, "centre_eV": -8.68, "lower_mark_eV": -10.7, "upper_mark_eV": -2.3}, "Ge 4p": {"electrons_per_atom": 2.6, "centre_eV": -3.68, "lower_mark_eV": -6.8, "upper_mark_eV": -0.9}}, "states_at_the_fermi_level_per_eV_per_atom": 0.27, "mean_states_per_eV_per_atom_in_ranges_from_the_fermi_level": {"−1.5 to 0 eV": 0.34, "−0.3 to 0 eV": 0.26, "0 to 0.3 eV": 0.29, "0 to 1.5 eV": 0.35}, "shares_at_the_fermi_level_percent": {"Pd 4d": 31, "Ge 4p": 25, "Sn 5p": 24, "Ge 4s": 9, "Sn 5s": 6, "the rest": 6}, "states_at_the_fermi_level_per_eV_per_atom_of_its_element": {"Pd 4d": 0.17, "Sn 5s": 0.064, "Sn 5p": 0.26, "Ge 4s": 0.093, "Ge 4p": 0.27}}, "structure": {"cell": {"a": 3.714, "b": 6.479, "c": 5.954}, "sites": [["Pd", "2a", 0, 0.0508, 0], ["Pd", "2b", 0.5, 0.4236, 0.0015], ["Sn", "2a", 0, 0.3342, 0.3226], ["Ge", "2b", 0.5, 0.1592, 0.7004]], "relaxed_in": "r²SCAN", "starting_structure": "a calculated one from the Open Quantum Materials Database"}, "ground_state": {"method": "r²SCAN", "program": "our DFT code", "energy_above_hull_meV_per_atom": 31, "magnetic_order": "none"}, "notes_on_the_results": {"notes": ["Within 1.5 eV of the Fermi level the density of states, per eV and atom and averaged over about 0.1 eV, is highest (0.55) at the lower end of that range. Within 1.5 eV of the Fermi level it is lowest (0.24) at −0.35 eV.", "The remaining notes are on the crystal's structure and ground state.", "Another structure of this formula, one from Alexandria in space group P2_1/c, lies 25 meV per atom below the crystal."]}, "run_times": {"this_property": ["Our DFT code, r²SCAN single point with density of states (8 atoms, 360 k-points, 1,980-point k-mesh for the density of states): 63 s on 16 vCPUs (Intel Xeon)."]}}